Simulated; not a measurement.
{"formula": "NbV6Mo2", "space_group": "C2/m", "property": "relaxed structure and formation energy", "method": {"name": "r²SCAN", "program": "dft", "known_error": "On magnetic metals in our tests, it missed measured formation enthalpies by 0.08 eV per atom and volumes by 2% on average. Its competing phases and elements may have used any of our builds. Put on one zero, their energies agreed within 0.13 meV per atom in nine of ten, but about one magnetic run in fifty ended in another state."}, "notes": ["A learned potential took the relaxation's first steps, and DFT finished it. No distortion of lower symmetry was looked for, except any that an order of spins or orbitals brings, so the crystal may be unstable against one.", "The hull is built from a list of measured and predicted phases of these elements, in the same method. Most of those were relaxed by a learned potential and then loosely by DFT, which in a few left the potential's cell as it was.", "In our tests the cohesive energies of 22 transition metals missed by 0.4 eV per atom on average, and a compound carries its elements' errors in proportion.", "The states at the Fermi level are averaged over about 0.1 eV.", "A label such as V1 counts that element's sites, in the structure's order.", "The formation energy is relative to bcc Nb, bcc V and bcc Mo.", "Our list of phases has no other structure of this formula, so none was compared."], "caution": "Some of these results are doubtful; see the notes after them.", "values": {"formation_energy_eV_per_atom": -0.047, "energy_above_hull_meV_per_atom": 43, "cohesive_energy_eV_per_atom": 5.13, "band_gap_eV": 0.0, "states_at_fermi_level_per_eV_per_atom": 1.2, "unenhanced_sommerfeld_coefficient_mJ_per_K2_per_mol_of_atoms": 2.83, "density_g_per_cm3": 7.6, "volume_Å3_per_atom": 14.33, "magnetic_order": "ferromagnetic", "kind_of_order_is_decided_in_this_method": false, "net_moment_μB_per_formula_unit": 1.45, "dimensions_of_bonding": 3, "is_polar": false, "nearest_neighbours_Å": {"V–Mo": 2.57, "V–V": 2.59, "Nb–V": 2.69}, "neighbours": {"Nb": "8 V (4 at 2.69, 2 at 3.05 and 2 at 3.10 Å), 4 Mo at 2.74 Å and 2 Nb at 3.06 Å", "V1": "10 V at 2.59 to 3.06 Å, 3 Mo (2 at 2.63 and 1 at 3.06 Å) and 1 Nb at 3.10 Å", "V2": "4 Mo (2 at 2.57, 1 at 3.15 and 1 at 3.20 Å), 7 V at 2.69 to 3.06 Å and 3 Nb (2 at 2.69 and 1 at 3.05 Å)", "V3": "3 Mo (2 at 2.59 and 1 at 3.03 Å) and 11 V at 2.59 to 3.06 Å", "Mo": "10 V (6 at 2.57 to 2.63 and 4 at 3.03 to 3.20 Å), 2 Nb at 2.74 Å and 2 Mo at 3.06 Å"}, "lowest_mixture_of_other_formulas": [{"formula": "V3Mo2", "space_group": "R-3m", "share_of_atoms": 0.533, "formation_energy_eV_per_atom": -0.121, "structure_is_by_analogy": true}, {"formula": "NbV2", "space_group": "P6_3/mmc", "share_of_atoms": 0.333, "formation_energy_eV_per_atom": -0.063, "structure_is_by_analogy": true}, {"formula": "V14Mo", "space_group": "P-1", "share_of_atoms": 0.133, "formation_energy_eV_per_atom": -0.04, "structure_is_from": "our own calculations"}], "energy_above_that_mixture_meV_per_atom": 43}, "structure": {"cell": {"a": 9.637, "b": 3.065, "c": 9.173, "beta": 107.76}, "sites": [["Nb", "2a", 0, 0, 0], ["V", "4i", 0.0092, 0, 0.3408], ["V", "4i", 0.3322, 0, 0.12], ["V", "4i", 0.3367, 0, 0.4427], ["Mo", "4i", 0.3246, 0, 0.7688]], "relaxed_in": "r²SCAN", "before_relaxation": {"source": "a calculated one from the Alexandria database", "space_group": "C2/m", "cell": {"a": 9.661, "b": 3.079, "c": 9.224, "beta": 107.18}, "sites": [["Nb", "2a", 0, 0, 0], ["V", "4i", 0.0089, 0, 0.3409], ["V", "4i", 0.3332, 0, 0.1194], ["V", "4i", 0.3374, 0, 0.444], ["Mo", "4i", 0.324, 0, 0.7686]]}}, "notes_on_the_results": {"notes": ["The magnetic order is undecided, since the lowest states are too close to rank with confidence. DFT often gives a metal weak moments that the real one lacks, so this one's may not be real."]}, "run_times": {"relaxation_and_ground_state": ["The learned potential PET-OMat, first guess at the structure, which DFT may not use (9 atoms): 8 s on 4 vCPUs (AMD EPYC).", "r²SCAN single point, 2 runs (9 atoms): 10 s (80 k-points, spin-polarised) and 14 s (288 k-points, light settings) on 4 vCPUs (AMD EPYC).", "r²SCAN single point, 14 runs: from 6 s (9 atoms, 288 k-points, spin-polarised, light settings) to 44 s (18 atoms, 144 k-points, spin-polarised, light settings) on 16 vCPUs (AMD EPYC), summing to 4.0 min.", "r²SCAN relaxation, 3 runs (9 atoms): from 14 s (800 k-points, 5 steps) to 29 s (800 k-points, spin-polarised, 4 steps) on 16 vCPUs (AMD EPYC), summing to 64 s.", "r²SCAN single point with band energies (9 atoms, 800 k-points, bands at 482 k-points, spin-polarised): 43 s on 16 vCPUs (AMD EPYC).", "Together these used 95 vCPU-minutes."]}}